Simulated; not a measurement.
{"formula": "AsTe", "space_group": "Fm-3m", "property": "core-level shift in X-ray photoemission", "of": {"line": "Te 3d", "reference": "NiTe₂, in space group 164"}, "method": {"name": "r²SCAN without spin–orbit coupling, with a core electron lifted to the Fermi level on one atom in a supercell of 32 atoms, and the valence electrons relaxed (ΔSCF). Our own script subtracts the reference crystal's result", "program": "VASP 6.6.1", "known_error": "In our tests on 43 lines of metals it missed the measured shifts by 0.3 eV on average, and Pd's and Pt's in intermetallics were about 0.6 too high."}, "notes": ["A positive shift is a higher binding energy than the reference's. The initial-state part is from the level's depth in the ground state, and the screening part is positive where the hole is screened less well than in the reference. Satellites, vibrations and surfaces are left out.", "The level's depth is from the crystal's own cell, and the screening part from two runs of the supercell with the same settings, with the hole and without. There the hole's atom is a species of its own, and the others may have softer PAW files.", "The reference was calculated at its measured structure.", "The remaining notes are on the crystal's structure and ground state.", "A real form can lie above another if it is made at high pressure or temperature. DFT can also misrank two forms, as r²SCAN puts rutile above anatase, and hcp Co above bcc."], "caution": "The crystal's structure or ground state is in some doubt; see the notes after the results.", "values": {"binding_energy_from_the_fermi_level_eV": 573.07, "binding_energy_shift_eV": 0.45, "initial_state_part_eV": 0.39, "screening_part_eV": 0.06, "counted_from": "the Fermi level", "reference_counted_from": "the Fermi level"}, "structure": {"cell": {"a": 5.875}, "sites": [["As", "4a", 0, 0, 0], ["Te", "4b", 0.5, 0.5, 0.5]], "relaxed_in": "r²SCAN+rVV10", "starting_structure": "a calculated one from the Materials Project"}, "ground_state": {"method": "r²SCAN+rVV10", "program": "our DFT code", "energy_above_hull_meV_per_atom": 125, "magnetic_order": "none"}, "notes_on_the_results": {"notes": ["The remaining notes are on the crystal's structure and ground state.", "Another structure of this formula, one built by analogy with a form of SbTe, in space group P-3m1, whose strongest bonds, judged by their lengths, form layers, lies 88 meV per atom below the crystal."]}, "run_times": {"this_property": ["VASP, r²SCAN ground state with its core levels, 2 runs: 17 s (2 atoms, 16×16×16 k-mesh) and 87 s (3 atoms, 3,757 k-points) on 16 vCPUs (AMD EPYC).", "VASP, r²SCAN ΔSCF core-level binding energy from a ground state and a core-hole run, 2 runs: 48 s (32 atoms, 3×3×3 k-mesh) and 10 min (54 atoms, 25 k-points) on 16 vCPUs.", "Together these used 3.4 vCPU-hours.", "Its runs, timed or not, include those on its reference."]}}